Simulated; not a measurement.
{"subject": "Segregation of P in place of Ir to the Σ3 (112)[1-10] symmetric tilt boundary of IrAl (CsCl type)", "series": ["Guests in place of Ir at the Σ3 (112)[1-10] symmetric tilt boundary of IrAl (CsCl type), in which the guest changes", "P in place of Ir at the grain boundaries of IrAl (CsCl type), in which the boundary changes"], "method": "Plane-wave PAW r²SCAN, at a cutoff of 570 eV, with no spin–orbit coupling, zero-point energy or entropy. The periodic cell has 160 sites and one guest for every 0.88 nm² of the boundary, 9.9 Å from its images. Its size is fixed, and its second boundary, whose atoms are held, is 12.4 Å away. The learned potential PET-MAD proposed forms at the boundary from 30 starts. r²SCAN relaxed 4 of those forms, mostly the likeliest to be lowest. The perfect crystal, in a cell of 128 sites, was searched likewise. Throughout, the perfect crystal included, the guest replaces one Ir atom. It may prefer another sort of site, which isn't compared here. A guest beside a vacancy wasn't tried, and a large one may lie lower there. Relaxations ran to 0.015 eV/Å, looser than the program's default, on 4 k-points with a Gaussian smearing of 0.25 eV. Each energy is a single point on 27 k-points, at a smearing of 0.15 eV, with a search for lower electronic states, extrapolated to no smearing. In those the program solves a few k-points and interpolates to the rest, which isn't its default, and the search's trials take a coarser mesh. The other cells' meshes are about as dense. The other methods are such single points on r²SCAN's lowest structures, scaled to their own volume of IrAl: PBEsol (330 eV, lengths × 0.9984) and RPBE (330 eV, lengths × 1.0128). Neighbours are an element's atoms up to 1.25 times as far as its nearest. A segregation energy is a form's energy less that of the guest's lowest form in the perfect crystal, so a negative one means that the boundary binds it. Whether the guest would dissolve or precipitate isn't tested.", "known_errors": "In our tests on 6 cases in conducting compounds, twice the area moved the lowest segregation energy by 0.03 eV on average (3% of the mean size, and at most 0.05 eV), and the change in the work of separation by 0.02 eV on average (2% of the mean size, and at most 0.03 eV). Harder searches on other potentials found a form over 0.05 eV lower, in the bulk or at the boundary, in 1 of 20 random cases, and on the faces in 1 of 20. The wider cells were of NiAl, RuAl and TiN, the searches were in those, ZrN and TaN, and neither had a silicide or an antisite. Perfect IrAl is barely stable against vacancies, and in r²SCAN slightly unstable. ", "lab_check": "Too few measurements could be compared to pass or fail our segregation energies in conducting compounds. Against the only one, a loosely measured free energy in NiAl, r²SCAN bound the guest too strongly, by 438% of the measured size.", "clean_boundary": {"method": "r²SCAN", "crystal": "CsCl type", "sigma": 3, "disorientation_deg": 60.0, "energy_J_m2": 0.603, "excess_volume_A": 0.17, "work_of_separation_J_m2": 4.16, "roomiest_hole_radius_A": 1.9, "roomiest_hole_radius_in_the_bulk_A": 1.67, "repeat_in_coincidence_cells": 1, "found_by": "A search of 1,282 trials on interatomic potentials, ranked by the learned PET-MAD, varied the grains' slide, the boundary's number of atoms and its repeat, at the crystal's composition. r²SCAN relaxed the lowest candidates, and this is the lowest of those that ended soundly, or the simplest that ties with it."}, "in_the_perfect_crystal": [{"form": "in place of Ir", "r²SCAN": {"site_without_the_guest": {"neighbours": "8 Al at a mean 2.59 Å and 6 Ir at a mean 2.99 Å", "Voronoi_volume_A3": 13.4}, "guest_to_neighbours_A": {"Al": [2.6, 2.6, 2.6, 2.6, 2.6, 2.6, 2.6, 2.6], "Ir": [3.01, 3.01, 3.01, 3.01, 3.01, 3.01]}, "guest_Voronoi_volume_A3": 13.6, "largest_move_of_the_host_A": 0.02, "guest_Bader_charge_e": -1.3}}], "at_the_boundary": [{"form": "in place of Ir, 1.4 Å from the plane", "such_places_per_nm2": 9.11, "r²SCAN": {"site_without_the_guest": {"neighbours": "7 Al at a mean 2.59 Å and 6 Ir at a mean 2.95 Å", "Voronoi_volume_A3": 13.9}, "guest_off_that_site_A": 0.37, "guest_to_neighbours_A": {"Ir": [2.31], "Al": [2.58, 2.62, 2.62, 2.66, 2.69, 2.69, 2.83]}, "guest_Voronoi_volume_A3": 14.2, "largest_move_of_the_host_A": 0.14, "guest_Bader_charge_e": -1.08, "segregation_energy_eV": -1.06}}, {"form": "in place of Ir, on the plane (the roomiest site)", "such_places_per_nm2": 4.56, "r²SCAN": {"site_without_the_guest": {"neighbours": "8 Al at a mean 2.63 Å and 6 Ir at a mean 3.05 Å", "Voronoi_volume_A3": 14.2}, "guest_off_that_site_A": 0.88, "guest_to_neighbours_A": {"Al": [2.35, 2.35, 2.47, 2.66, 2.66], "Ir": [2.38, 2.39]}, "guest_Voronoi_volume_A3": 14.1, "largest_move_of_the_host_A": 0.15, "guest_Bader_charge_e": -1.49, "segregation_energy_eV": -0.6}}, {"form": "in place of Ir, 2.5 Å from the plane (the tightest site)", "such_places_per_nm2": 9.11, "r²SCAN": {"site_without_the_guest": {"neighbours": "8 Al at a mean 2.60 Å and 6 Ir at a mean 3.00 Å", "Voronoi_volume_A3": 13.5}, "guest_off_that_site_A": 0.49, "guest_to_neighbours_A": {"Al": [2.41, 2.58, 2.58, 2.59, 2.7, 2.7, 2.78, 2.89], "Ir": [2.57, 2.58, 2.78]}, "guest_Voronoi_volume_A3": 13.5, "largest_move_of_the_host_A": 0.29, "guest_Bader_charge_e": -1.11, "segregation_energy_eV": -0.22}}], "lowest_form": {"segregation_energy_eV": {"r²SCAN": -1.06, "PBEsol": -0.93, "RPBE": -0.92}, "agreement": "The methods agree on the sign. In r²SCAN, PBEsol and RPBE the boundary binds the guest. They span 0.14 eV, or 13% of the largest."}, "cohesion": {"method": "The cell is parted at a cut whose work is within 3% of the least that was found for the clean boundary, by 13 Å of vacuum, with a dipole correction, and relaxed. The change in the work of separation is the guest's energy on the faces less that in its lowest form at the boundary (Rice and Wang's measure), so a positive one strengthens it and a negative one embrittles it. This is ideal brittle parting, with no plasticity, and it matters only as far as the guest gathers there. r²SCAN relaxed 2 of the potential's forms on the faces.", "lab_check": "Too few measurements could be compared to pass or fail our changes to cohesion in conducting compounds. r²SCAN had the right sign for 0 of 2 guests that mechanical tests find to strengthen NiAl's boundaries, or for 2 of 2 with the guest left where the cut finds it. No other compound was checked.", "with_the_guest_in_its_lowest_form_on_or_just_under_either_face": {"form": "1.0 Å beyond the outermost plane of a face that ends in Al and Ir, with one Ir site left empty on the other face", "r²SCAN": {"site_without_the_guest": {"neighbours": "5 Al at a mean 2.51 Å and 3 Ir at a mean 2.92 Å"}, "guest_to_neighbours_A": {"Ir": [2.29, 2.29, 2.53], "Al": [2.52]}, "largest_move_of_the_host_A": 0.26, "guest_Bader_charge_e": -0.15, "change_in_work_function_eV": 0.11, "segregation_energy_eV": -5.09}, "change_in_work_of_separation_eV_per_guest": {"r²SCAN": -4.03, "PBEsol": -3.72, "RPBE": -3.41}, "at_this_coverage": {"r²SCAN": {"J_m2": -0.74, "percent_of_the_clean_work": -17.7}}, "agreement": "The methods agree on the sign. In r²SCAN, PBEsol and RPBE it lowers the work of separation of the boundary. They span 0.62 eV, or 15% of the largest."}, "with_the_guest_left_where_that_cut_finds_it": "the same form"}, "structure": {"about": "The lowest form at the boundary, relaxed in r²SCAN, in Å, from the guest outwards. The boundary is normal to z.", "cell": [[8.467, 5.185, 0.0], [-8.467, 5.185, 0.0], [0.0, 0.0, 24.784]], "atoms": "P 0.00 0.00 0.00; Ir 0.00 0.05 2.31; Al 0.00 2.56 -0.37; Al 2.24 -0.88 1.04; Al -2.24 -0.88 1.04; Al 0.00 -2.63 -0.35; Al -2.06 0.90 -1.47; Al 2.06 0.90 -1.47; Al 0.00 -0.79 -2.71; Ir 2.19 1.77 1.04; Ir -2.20 1.77 1.04; Ir -2.10 -1.68 -1.50; Ir 2.10 -1.68 -1.51; Ir 0.00 1.80 -2.83; Al 0.00 -2.57 2.34; Al 0.00 2.64 2.32; Ir 2.10 -3.44 1.01; Ir -2.10 -3.43 1.01; Al 2.12 0.93 3.50; Al -2.12 0.93 3.51; Ir -4.23 0.04 -0.37; Ir 4.23 0.04 -0.38; Ir -2.12 3.49 -1.51; Ir 2.12 3.49 -1.51; Ir 0.00 -3.40 -2.77; Ir -2.11 -1.66 3.54; Ir 2.11 -1.67 3.54; Ir -2.11 0.05 -3.97; Ir 2.11 0.05 -3.97; Al 0.00 -0.81 4.76; Ir 4.25 0.07 2.39; Ir -4.25 0.07 2.39; Al -4.23 -2.58 -0.34; Al 4.23 -2.58 -0.34; Ir 0.00 1.78 4.76; Al -4.23 -0.83 -2.74; Al 4.23 -0.83 -2.74; Al -2.12 -2.53 -3.95; Al 2.13 -2.53 -3.95; Al 0.00 4.37 -2.75; Ir 0.00 -5.18 -0.36; Al -2.11 2.66 -3.97; Al 2.11 2.66 -3.97; Al 0.00 0.93 -5.20; Ir -4.22 1.77 -2.78; Ir 4.22 1.77 -2.78; Ir -2.11 3.52 3.54; Ir 2.11 3.52 3.54; Ir 0.00 -1.67 -5.19; Al 4.23 -2.54 2.35; Al -4.23 -2.55 2.35; Ir 0.00 -5.14 2.38; Ir 0.00 -3.39 4.79; Ir 0.00 3.55 -5.23; Ir -2.12 0.07 5.98; Ir 2.12 0.07 5.98; Al 4.24 -0.80 4.76; Al -4.24 -0.80 4.76; Al 0.00 4.38 4.76; Al -6.34 -0.85 1.00; Al 6.34 -0.84 1.00; Al -6.35 0.91 -1.49; Al 6.35 0.91 -1.49; Ir 4.24 1.80 4.79; Ir -4.24 1.80 4.79; Al 0.00 -4.25 -5.20; Al -4.23 0.92 -5.19; Al 4.23 0.92 -5.19; Al -2.11 -0.80 -6.41; Al 2.12 -0.80 -6.42; Al 2.12 -2.52 5.98; Al -2.12 -2.52 5.98; Al -2.12 2.66 5.97; Al 2.12 2.66 5.97; Ir -4.23 -1.67 -5.19; Ir 4.24 -1.67 -5.19; Ir -2.12 1.80 -6.41; Ir 2.12 1.80 -6.41; Al 0.00 0.94 7.20; Al -6.36 0.93 3.51; Al 6.36 0.93 3.51; Ir 0.00 -1.66 7.21; Ir -6.35 0.06 -3.97; Ir 6.35 0.06 -3.97; Ir -2.12 -3.39 -6.41; Ir 2.12 -3.39 -6.41; Ir 0.00 0.08 -7.61; Ir 0.00 3.52 7.20; Al 0.00 -2.51 -7.64; Al 0.00 2.68 -7.65; Al 0.00 -4.25 7.21; Al -4.23 0.94 7.21; Al 4.24 0.94 7.21; Ir -4.23 -1.66 7.21; Ir 4.23 -1.65 7.21; Ir -4.23 0.07 -7.61; Ir 4.23 0.07 -7.61; Ir 6.35 0.07 5.99; Al -2.12 -0.79 8.43; Al 2.12 -0.79 8.43; Ir -6.35 0.07 5.99; Ir -2.12 1.81 8.42; Ir 2.12 1.81 8.42; Al -6.35 -0.79 -6.43; Al 6.35 -0.79 -6.43; Al -4.23 -2.51 -7.64; Al 4.23 -2.51 -7.64; Ir 0.00 -5.10 -7.63; Al 2.12 0.94 -8.89; Al -2.12 0.94 -8.89; Ir -2.12 -1.64 -8.86; Ir 2.12 -1.64 -8.86; Ir -2.12 -3.38 8.42; Ir 2.12 -3.38 8.42; Ir 0.00 0.08 9.62; Ir -2.12 3.54 -8.87; Ir 2.12 3.54 -8.87; Al 0.00 -2.51 9.65; Al 0.00 2.67 9.65; Al 0.00 -0.75 -10.05; Ir 0.00 1.82 -10.02; Ir -4.23 0.08 9.62; Ir 4.23 0.08 9.62; Ir 0.00 -3.36 -10.02; Al -6.35 -0.79 8.43; Al 6.35 -0.79 8.43; Al -4.23 -2.51 9.65; Al 4.23 -2.51 9.65; Ir 0.00 -5.11 9.62; Al -4.23 -0.76 -10.05; Al 4.23 -0.75 -10.05; Al -6.35 0.94 -8.89; Al 6.35 0.94 -8.89; Al 0.00 4.43 -10.05; Ir -4.23 1.82 -10.02; Ir 4.23 1.82 -10.02; Al -2.12 0.94 10.90; Al 2.12 0.95 10.90; Ir -2.12 -1.64 10.87; Ir 2.12 -1.64 10.87; Ir -2.12 0.12 -11.39; Ir 2.12 0.12 -11.39; Ir -2.12 3.55 10.87; Ir 2.12 3.54 10.87; Al -2.12 -2.47 -11.39; Al 2.12 -2.47 -11.39; Al -2.12 2.72 -11.39; Al 2.12 2.72 -11.39; Al 0.00 -0.75 12.06; Ir 0.00 1.82 12.03; Ir 0.00 -3.36 12.03; Al -6.35 0.94 10.91; Al 6.35 0.94 10.91; Al -4.23 -0.76 12.06; Al 4.23 -0.75 12.06; Al 0.00 4.43 12.06; Ir -4.23 1.82 12.03; Ir 4.23 1.82 12.03; Ir -6.35 0.12 -11.39; Ir 6.35 0.12 -11.39"}, "run_times": ["relaxations with the learned potential PET-MAD, which propose the guest's sites, 3 runs (128 to 160 atoms): 55 to 267 s each on 16 vCPUs (AMD EPYC).", "r²SCAN relaxation, 8 runs (128 to 160 atoms): 139 to 463 s each on 8 vCPUs (AMD EPYC).", "r²SCAN single point, with a search for lower electronic states, in the DFT code, 6 runs (128 to 160 atoms): 34 to 69 s each on one H200.", "PBEsol stresses of the perfect crystal, for its lattice, in the DFT code (2 atoms): 8 s on 16 vCPUs (AMD EPYC).", "PBEsol single point, with a search for lower electronic states, in the DFT code, 6 runs (128 to 160 atoms): 16 to 24 s each on one H200.", "RPBE stresses of the perfect crystal, for its lattice, in the DFT code (2 atoms): 8 s on 16 vCPUs (AMD EPYC).", "RPBE single point, with a search for lower electronic states, in the DFT code, 6 runs (128 to 160 atoms): 16 to 29 s each on one H200.", "r²SCAN single point, with a search for lower electronic states, in the DFT code, 2 runs (160 atoms): 49 to 74 s each on one H100.", "r²SCAN relaxation, 4 runs (160 atoms): 16 to 20 s each on one H200."]}